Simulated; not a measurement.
{"formula": "SrCe3V4O16", "space_group": "P-4m2", "property": "band gap", "method": {"name": "HSE06, without phonons or spin–orbit coupling", "program": "dft"}, "notes": ["HSE06 exaggerates a metal's splitting of the spins, and can make a half-metal of one that really has no such gap, or no moments.", "The calculation keeps the crystal's symmetry, so it could miss a gap that needs orbitals or charges to order, or atoms to pair.", "The remaining notes are on the crystal's structure and ground state.", "r²SCAN+U can choose the wrong magnetic order, or give one to a crystal that really has none."], "caution": "Some of these results are doubtful; see the notes after them.", "values": {"band_gap_eV": 0.0, "gap_of_one_spin_eV": 4.32, "sizes_of_the_largest_moments_within_atomic_spheres_μB": {"Ce": 0.7}}, "structure": {"cell": {"a": 7.348, "c": 6.472}, "sites": [["Sr", "1a", 0, 0, 0], ["Ce", "1c", 0.5, 0.5, 0.5], ["Ce", "2g", 0, 0.5, 0.2485], ["V", "1b", 0.5, 0.5, 0], ["V", "1d", 0, 0, 0.5], ["V", "2g", 0, 0.5, 0.7481], ["O", "4j", 0.1863, 0, 0.6596], ["O", "4j", 0.3271, 0, 0.0808], ["O", "4k", 0.1816, 0.5, 0.5764], ["O", "4k", 0.3215, 0.5, 0.1695]], "relaxed_in": "r²SCAN+U (U = 1 eV on Ce and 1 eV on V)", "starting_structure": "a calculated one from the Materials Project"}, "ground_state": {"method": "r²SCAN+U", "program": "dft", "energy_above_hull_meV_per_atom": 0, "band_gap_eV": 0.0, "magnetic_order": "ferromagnetic", "kind_of_order_is_decided_in_this_method": false}, "notes_on_the_results": {"notes": ["It is a half-metal in HSE06: the minority spin has a gap of 4.32 eV, with the Fermi level about 2.0 eV above the gap's lower edge.", "In r²SCAN+U it is a half-metal too.", "The remaining notes are on the crystal's structure and ground state.", "The magnetic order is undecided, since the lowest states are too close to rank with confidence.", "The ground state's Fermi level lies less than 0.1 eV above a gap of about 1.8 eV, with 2 electrons between them for every 24 atoms, and less than 0.1 eV below a gap of about 1.2 eV, with 1 hole between them for every 24 atoms.", "The crystal comes out as a metal with its U, which suits insulators: a U favours moments, and an order of charges or orbitals that would open a gap can be missed."], "on_the_method": {"known_error": "In our tests HSE06 and r²SCAN disagreed on which magnets are half-metals, as on Co₂MnSi and Co₂FeSi, and we have no test of one spin's gap against measurement."}}, "run_times": {"this_property": ["HSE06 single point with band energies (24 atoms, 54 k-points, bands at 5 k-points, spin-polarised): 46 min on 16 vCPUs (Intel Xeon).", "HSE06 single point with band energies (24 atoms, 54 k-points, bands at 5 k-points, spin-polarised): 2.4 h on 32 vCPUs (Intel Xeon).", "PBEsol+U single point, 2 runs (24 atoms, 8 k-points, spin-polarised): 97 s to 1.8 min each on 4 vCPUs (Intel Xeon).", "PBEsol+U search for the lowest filling of the orbitals (24 atoms, 8 k-points, spin-polarised, light settings): 15 min on 4 vCPUs (Intel Xeon).", "HSE06 single point with band energies, with its SCF unconverged (24 atoms, 54 k-points, bands at 5 k-points, spin-polarised): 4.2 h on 32 vCPUs (Intel Xeon).", "Together these used 224 vCPU-hours."]}}